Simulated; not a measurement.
{"formula": "CsRb2GaO3", "space_group": "C2/m", "property": "electric field gradients and quadrupole couplings", "method": {"name": "r²SCAN", "program": "dft", "known_error": "In our tests on 74 crystals, 83 quadrupole couplings of various elements lay typically 10% from the measured ones, and within 25% four times in five, though small ones can be far off."}, "notes": ["The gradients are for atoms at rest. Vzz is the tensor's principal value of largest size. A coupling is the size of eQVzz/h, for the isotope's tabulated quadrupole moment Q (Stone, IAEA, INDC(NDS)-0833, 2021). A site's number counts its element's sites in the structure's order.", "The remaining notes are on the crystal's structure and ground state.", "The gap in r²SCAN is typically 20 to 30% too narrow, by our tests."], "values": {"sites": {"Cs": {"Vzz_1e21_V_per_m2": 5.16, "asymmetry": 0.35, "isotope": "133Cs", "quadrupole_coupling_size_MHz": 0.428, "highest_NQR_line_MHz": 0.091}, "Rb1": {"Vzz_1e21_V_per_m2": -3.54, "asymmetry": 0.21, "isotope": "87Rb", "quadrupole_coupling_size_MHz": 11.4, "highest_NQR_line_MHz": 5.75}, "Rb2": {"Vzz_1e21_V_per_m2": -8.44, "asymmetry": 0.51, "isotope": "87Rb", "quadrupole_coupling_size_MHz": 27.2, "highest_NQR_line_MHz": 14.2}, "Ga": {"Vzz_1e21_V_per_m2": 8.79, "asymmetry": 0.25, "Vzz_axis": "at 90° to its shortest bond (to O)", "isotope": "69Ga", "quadrupole_coupling_size_MHz": 36.4, "highest_NQR_line_MHz": 18.4}, "O1": {"Vzz_1e21_V_per_m2": 5.15, "asymmetry": 0.78, "isotope": "17O", "quadrupole_coupling_size_MHz": 3.19, "highest_NQR_line_MHz": 0.875}, "O2": {"Vzz_1e21_V_per_m2": 6.26, "asymmetry": 0.3, "isotope": "17O", "quadrupole_coupling_size_MHz": 3.87, "highest_NQR_line_MHz": 1.14}}}, "structure": {"cell": {"a": 7.437, "b": 11.837, "c": 6.921, "beta": 103.51}, "sites": [["Cs", "4g", 0, 0.193, 0], ["Rb", "4h", 0, 0.2579, 0.5], ["Rb", "4i", 0.3762, 0, 0.1595], ["Ga", "4i", 0.1662, 0, 0.6413], ["O", "4i", 0.0928, 0, 0.3549], ["O", "8j", 0.2116, 0.3722, 0.2474]], "relaxed_in": "r²SCAN", "starting_structure": "a calculated one, made by putting other elements into a structure from the Materials Project or the Crystallography Open Database and relaxing it with the learned potential PET-OMat"}, "ground_state": {"method": "r²SCAN", "program": "dft", "energy_above_hull_meV_per_atom": 0, "magnetic_order": "none"}, "notes_on_the_results": {"notes": ["By Löwdin's projections, Ga's p orbital along the axis of Vzz holds 0.48 electrons, and the two across it 0.49 each on average. These counts move charge from anions to cations, so they compare only between sites with like neighbours, and to about 0.03 electron. In our tests an imbalance of under 0.2 electron followed the gradient poorly."]}, "run_times": {"this_property": ["r²SCAN single point with electric field gradients (14 atoms, 150 k-points): 7 s on 16 vCPUs (AMD EPYC).", "r²SCAN single point (14 atoms, 150 k-points): 5 s on 16 vCPUs (AMD EPYC).", "Together these used 3.2 vCPU-minutes."]}}